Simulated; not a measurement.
{"formula": "AgSb2F11", "space_group": "I4/mcm", "property": "elastic stiffness", "method": {"name": "r²SCAN, from the stresses under strains of about 1% with the atoms relaxed, at 0 K", "program": "dft", "known_error": "In our tests of r²SCAN on semiconductors and insulators without moments, the bulk modulus was typically 6% from the measured one (167 crystals), and the shear modulus 4%, mostly too high (57)."}, "notes": ["The constants are the independent ones, in Voigt's notation, with x along a and y in the plane of a and b.", "The first three moduli are a polycrystal's, as Hill's means of Reuss's and Voigt's bounds, and they give the sound speeds and the Debye temperature. The hydrostatic bulk modulus is a single crystal's, in the limit of zero pressure. The minimum conductivity is Cahill's estimate of what vibrations alone would carry in the same solid fully disordered, at high temperature, and isn't the crystal's.", "An elastically stable crystal can still have unstable vibrations.", "The values leave out spin–orbit coupling.", "The remaining notes are on the crystal's structure and ground state.", "r²SCAN puts Cu's and Ag's filled d levels too high, so such a compound's gap is typically 1 to 2 eV too narrow, and can close.", "With spin–orbit coupling a gap in r²SCAN is usually too narrow, so it needn't be nearer the real one than the gap without."], "caution": "Some of these results are doubtful; see the notes after them.", "values": {"bulk_modulus_GPa": 30.1, "shear_modulus_GPa": 7.2, "young_modulus_GPa": 19.9, "poisson_ratio": 0.39, "elastically_stable": true, "elastic_constants_GPa": {"C11": 57.4, "C12": 33.3, "C13": 14.3, "C33": 42.4, "C44": 1.2, "C66": 23.6}, "density_g_per_cm3": 4.25, "hydrostatic_bulk_modulus_GPa": 29.1, "bulk_modulus_bounds_GPa": [29.1, 31.2], "shear_modulus_bounds_GPa": [2.8, 11.6], "universal_anisotropy_index": 16, "bulk_over_shear_modulus": 4.21, "young_moduli_along_x_y_z_GPa": [37.2, 37.2, 37.9], "linear_compressibilities_along_x_y_z_per_TPa": [8.18, 8.18, 18.1], "longitudinal_sound_speed_km_per_s": 3.06, "transverse_sound_speed_km_per_s": 1.3, "mean_sound_speed_km_per_s": 1.47, "debye_temperature_K": 175, "minimum_lattice_thermal_conductivity_W_per_m_K": 0.5}, "structure": {"cell": {"a": 9.122, "c": 10.527}, "sites": [["Ag", "4a", 0, 0, 0.25], ["Sb", "8h", 0.1594, 0.6594, 0], ["F", "4d", 0, 0.5, 0], ["F", "8h", 0.3032, 0.8032, 0], ["F", "32m", 0.0519, 0.2428, 0.3728]], "relaxed_in": "r²SCAN", "starting_structure": "a calculated one from the Alexandria database"}, "ground_state": {"method": "r²SCAN", "program": "dft", "energy_above_hull_meV_per_atom": 18, "magnetic_order": "none"}, "notes_on_the_results": {"notes": ["The crystal is so anisotropic that its polycrystal's shear modulus, and what follows from that, is only a rough guide.", "Its softest strain costs so little that a small error could make it unstable, so the shear modulus, and all that follows from that, is rough."]}, "run_times": {"this_property": ["r²SCAN relaxation in a fixed cell for the elastic constants, 5 runs (28 atoms, 75 k-points): from 9 s (1 step) to 45 s (6 steps) on 16 vCPUs, summing to 2.5 min."]}}